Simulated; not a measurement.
{"step": "WOF4* → WF4* + O*", "covered_by": "W*, 23 in the cell, or 18.5 a nm²", "face": "tetragonal WSi₂(112)", "about": "Part of a network of reactions for the thermal atomic layer deposition of WSi2 on itself. The slab was cut from the crystal at rev-vdW-DF2's lattice (a = 3.226, c = 7.858 Å), and is 8.4 Å thick, with its lowest 57% of atoms held and Si outermost. In rev-vdW-DF2 it had the lowest surface energy of 19 endings of 9 low-index faces that aren't polar, each in its smallest cell, at chemical potentials midway between those of the film's equilibria with its two neighbouring solids. In rev-vdW-DF2's tests of this slab with Cl, CO and an adatom, a finer k-mesh than the energies' moved an energy of adsorption by up to 0.005 eV (0.3%), a wider cell (where the site was the same) by 0.04 eV (2.4%), and more held layers by 0.09 eV (5.5%), where the percentages are of those energies' mean size. Its outer atoms shift off their symmetric places, in patterns that lie within 0.02 eV a cell of one another. The film is taken to be this form of the crystal, though it may grow in another, or be amorphous.", "method": "Plane-wave PAW DFT in our DFT code. rev-vdW-DF2 made the structures and vibrations, from starts that learned potentials proposed, and r²SCAN+rVV10, optB88-vdW and RPBE are single points on those structures. optB88-vdW is close kin to rev-vdW-DF2, so their agreement shows little. RPBE has no dispersion, so it binds large fragments too weakly, to the slab and to each other. A star marks what is adsorbed. Energies are electronic, with no zero-point energy unless they say so. PET-MAD ran with D3 dispersion. The slab is W24Si60, with its lowest 48 atoms held, in a cell of 1.24 nm² by 27.5 Å, with a dipole correction. Its k-mesh is 2×2 shifted for structures and 3×3 for energies, which are extrapolated from a Gaussian smearing of 0.2 eV. Each energy had a search for lower electronic states. rev-vdW-DF2's also tested for a magnet, and the other methods have spin only where it found one. In a bond or a structure the slab's atoms are marked (s) and the layer's (l), and z is from the slab's highest atom under the layer alone. Atoms count as bonded within 1.22 times the sum of their covalent radii plus 0.1 Å, and hollows of different stacking aren't told apart. Wavenumbers are with the slab held still, so by the reduced mass the stretch of a bond to one of its atoms is too low, by up to about half where that atom is much the lighter. The layer is held still too, so the stretch of a heavy atom's bond to one of its light atoms can be several times too low. The layer serves as the surface. Its atoms stay near their places in the lowest arrangement found in which all touch the slab, and none of the slab's moves by over about 1.8 Å. Each energy is taken against that layer alone. Whatever the equation names is added to the whole layer. Whether such a layer would form, or last at a process's temperature, isn't tested here. Each reactant and product is at its lowest found, in a cell of its own with the whole layer.", "the_layer_alone_in_rev-vdW-DF2": {"copies_by_their_bonds": {"W to 1 Si": 8, "W to 5 Si and 2 W": 5, "W to 2 Si": 4, "W to 3 Si and 1 W": 3, "W to 2 Si and 1 W": 2, "W to 5 Si and 1 W": 1}, "contacts_of_bonding_length_between_copies": {"W–W": 73}}, "search": "The learned potential PET-MAD began 18 scans and 40 guesses with the bonds half made, and refined the lowest. DFT tried 3 of its lowest paths, and a lower one may exist. Moves between sites are taken to be faster than the step.", "known_errors": ["Against 15 barriers of small molecules on Ru, Rh, Ir and NiAl, derived from measurements (three are those of functionals that match molecular beams, one of them RPBE), the mean absolute error was 0.41 eV (46% of the mean size) in rev-vdW-DF2, 0.50 (55%) in r²SCAN+rVV10, 0.35 (39%) in optB88-vdW and 0.16 (18%) in RPBE. On average rev-vdW-DF2 put the 7 from the gas 0.56 eV (77%) too low, the 5 splittings on the surface 0.29 eV (31%) too low and the 3 recombinations 0.28 eV (22%) too high. In rev-vdW-DF2, 29 differences between them of over 0.2 eV (0.87 on average) were 58% off, and 86% had the right sign. So rev-vdW-DF2 missed our pass mark (0.2 eV and 25%, with differences under 50% off and 85% right in sign). RPBE met it. Trends between faces are barely tested. No measured case had a halogen, a precursor or a large ligand, or was on Mo or a silicide.", "In all 26 whole reactions that were checked against tabulated enthalpies (of metal halides, carbonyls and RuO₄), all four methods put the way from the gaseous precursor to the film too far uphill, by a mean 1.6 to 1.9 eV a molecule (47% to 57% of the mean size). Their spread doesn't show this error, and how it's shared among the steps is unknown.", "That check is of clean faces. Among spectators only two values were checked, water's binding among O on Ru and CO's barrier to burning among O on Rh (with 0.44 of a layer, against the measured 0.5), and the mean absolute error was 0.18 eV (20% of the mean size) in rev-vdW-DF2, 0.33 (37%) in r²SCAN+rVV10, 0.18 (21%) in optB88-vdW and 0.27 (30%) in RPBE. These are too few for a pass.", "A lower arrangement may exist. A fragment that is no step's reactant has seldom had such a start.", "Of 161 random states and tops on covered faces, a search twice as long from another seed found one lower by over 0.1 eV for 29 (18%), by 1.12 eV at most, and only a higher one for 25. It found one for 1 of the 2 that had none.", "In 14 random cases with no spin in the narrower cells, VASP's r²SCAN+rVV10 gave the saddles' heights over their two ends within 0.008 eV of this program's on average (1.0% of their mean size), and 0.04 eV at worst."], "outcome": "The top is a saddle that was converged on DFT's forces, with a negative curvature along its mode. DFT relaxations from its two sides gave the structures before and after it. Those could stop at 0.05 eV/Å, so either may be a shelf and no true minimum.", "top_above_the_reactants_eV": {"covered": {"r²SCAN+rVV10": 1.06, "optB88-vdW": 0.87, "RPBE": 1.04}}, "top_above_the_free_molecule_eV": {"covered": {"rev-vdW-DF2": -4.54, "r²SCAN+rVV10": -5.3, "optB88-vdW": -4.61, "RPBE": -3.11, "range": "2.19 eV, 50% of their mean size (0.76 eV without RPBE)", "signs": "agree"}}, "rates": {"about": "By transition-state theory, at kT/h over the highest in free energy of the top and the two sides, with no tunnelling, diffusion or count of equivalent paths. Where two fragments meet, a constant is per site, and is to be multiplied by both coverages. The adsorbate's atoms vibrate harmonically on a rigid slab, with imaginary modes and those under 50 cm⁻¹ raised to that, which understates the entropy of what is loosely bound. They leave out the layer's own vibrations and the entropy of its arrangements. The products apart have no energy here, so no rise to them is counted.", "°C": [200, 300, 400], "forward": {"rev-vdW-DF2_zero_point_change_to_the_top_eV": -0.02, "rev-vdW-DF2_prefactor_over_the_top_at_300_°C_per_s": "3.4e+12", "log10_rate_constant_per_s": {"rev-vdW-DF2": [3.4, 5.0, 6.2], "r²SCAN+rVV10": [1.4, 3.4, 4.8], "optB88-vdW": [3.4, 5.1, 6.2], "RPBE": [1.7, 3.6, 5.0], "range": [2.0, 1.7, 1.4], "range_without_RPBE": [2.0, 1.7, 1.4]}}, "from_the_gas": {"about": "Of an ideal gas that is trapped at every collision, and then either leaves or takes this step, on 15 sites a nm².", "collisions_per_site_and_s_at_10_Pa": [4900.0, 4400.0, 4100.0], "log10_chance_per_collision": {"rev-vdW-DF2": [0.0, 0.0, 0.0], "r²SCAN+rVV10": [0.0, 0.0, 0.0], "optB88-vdW": [0.0, 0.0, 0.0], "RPBE": [0.0, 0.0, 0.0], "range": [0.0, 0.0, 0.0], "range_without_RPBE": [0.0, 0.0, 0.0]}}}, "in_rev-vdW-DF2": {"apart": {"WOF4*": "W to 5 W; F to 1 W (×3); O to 1 W"}, "along_the_path": {"before": {"eV_against_the_top_on_the_structures_mesh": -0.5, "parting_W1–O6_Å": 2.03, "bonded": "W to 5 W; F to 1 W (×3); O to 2 W"}, "top": {"eV_against_the_top_on_the_structures_mesh": 0.0, "parting_W1–O6_Å": 2.83, "bonded": "W to 5 W; F to 1 W (×3); O to 2 W"}, "after": {"eV_against_the_top_on_the_structures_mesh": -0.67, "parting_W1–O6_Å": 3.24, "bonded": "W to 5 W; F to 2 W; F to 1 W (×2); O to 2 W"}}, "at_the_top": {"bonds_to_the_slab_Å": {"W1–W(l)": [2.65, 2.73, 2.91, 2.95, 3.0], "F2–W(l)": [2.06], "F3–W(l)": [2.05], "F5–W(l)": [2.05], "O6–W(l)": [1.95, 1.98]}, "own_bonds_Å": {"W1–F2": 2.12, "W1–F3": 2.06, "W1–F4": 1.92, "W1–F5": 2.1}, "bader_charge_e": -2.22, "bader_charges_e": {"W1": 1.45, "F2": -0.66, "F3": -0.67, "F4": -0.62, "F5": -0.68, "O6": -1.04}, "work_function_eV": {"the_layer_alone": 4.53, "with_it": 5.29}, "wavenumbers_cm-1": "74i 64 96 122 143 149 160 180 215 281 348 350 365 436 453 463 571 591"}}, "notes": ["WOF4* is bound differently on the clean face (W to 1 Si), so the two faces' values are of unlike states.", "The clean face's top is no saddle.", "Past the top further bonds part, to give WF3* + F* + O*, so the path doesn't end at the equation's products."], "doubts": ["Some of these results are doubtful; see the notes after them."], "notes_on_the_results": {"doubts": ["In rev-vdW-DF2 2 of 5 starts of WOF4* didn't stay as they were. The lowest of those became WOF3* + F*, 0.22 eV below the given state, which may be short-lived.", "On PET-MAD 34 of 112 starts of WOF4* broke up, so it may split as it lands. Its state is only the lowest that stayed whole.", "The top moves an atom of the slab or the layer by 0.97 Å, so it doesn't simply lie on the face as that was cut.", "The layer itself may not last. In rev-vdW-DF2 a structure of it in which a copy rose out of contact with the slab lay 0.14 eV lower, and was set aside."]}, "run_times": ["a search for a fragment's layers with the learned potential PET-MAD (112 atoms): 5,081 s on 16 vCPUs (AMD EPYC).", "anneals by molecular dynamics, and relaxations with a learned potential, and not DFT (107 atoms): 39 s on one shared H100.", "relaxations with a learned potential, and not DFT (107 atoms): 2 s on one shared H100.", "rev-vdW-DF2 relaxation of a slab in our DFT code, 5 runs (107 atoms): 163 to 256 s each on 16 vCPUs (AMD EPYC, Intel Xeon).", "rev-vdW-DF2 single point on a slab in our DFT code, with a search for lower electronic states, 4 runs (107 to 113 atoms): 27 to 731 s each on 16 vCPUs (AMD EPYC, Intel Xeon).", "a search for a fragment's poses with the learned potential PET-MAD (113 atoms): 1,685 s on 16 vCPUs (Intel Xeon).", "a search for a step's saddles with the learned potential PET-MAD (113 atoms): 2,494 s on 16 vCPUs (Intel Xeon).", "rev-vdW-DF2 search for a saddle and its ends in our DFT code, with the learned potential PET-MAD choosing the steps (113 atoms): 5,441 s on 16 vCPUs (Intel Xeon).", "r²SCAN+rVV10 single point on a slab in our DFT code, with a search for lower electronic states, 2 runs (107 to 113 atoms): 247 to 396 s each on 16 vCPUs (AMD EPYC, Intel Xeon).", "optB88-vdW single point on a slab in our DFT code, with a search for lower electronic states, 2 runs (107 to 113 atoms): 53 to 162 s each on 16 vCPUs (AMD EPYC, Intel Xeon).", "RPBE single point on a slab in our DFT code, with a search for lower electronic states, 2 runs (107 to 113 atoms): 47 to 73 s each on 16 vCPUs (AMD EPYC, Intel Xeon).", "rev-vdW-DF2 force constants of an adsorbate by finite differences in our DFT code (113 atoms): 1,624 s on 16 vCPUs (Intel Xeon)."]}